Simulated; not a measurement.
{"formula": "UPS", "space_group": "P4/nmm", "property": "surface energy and work function", "of": {"face": "(0 0 1)", "termination": "S, with U at 0.83 Å beneath it as cut"}, "method": {"name": "r²SCAN on a slab", "program": "dft", "known_error": "In our r²SCAN tests on four faces of Fe and Ni, work functions were 0.25 to 1.0 eV too low, and Fe's mean surface energy matched measurement; other magnets' are untested."}, "notes": ["The slab was started in the crystal's magnetic order, and no other was tried at the face.", "Its f electrons can settle in other orbitals than the crystal's, which isn't checked directly. In our tests that moved a metal's surface energy by about 0.1 J/m², and made an oxide's far too high.", "The surface stress is rough: in our test on one face of a metal, it went from 0.8 to 1.9 N/m with the mesh and the thickness.", "The moments are sizes, for each element's outermost atoms, however deep those lie. Each is within a sphere whose radius is about 0.4 of its atom's shortest bond, so a change in that bond at the face changes the value by that alone.", "The cut breaks 13.8 U–S (2.98 Å) bonds per nm², for the two new faces together.", "The slab is bare and stoichiometric. A learned potential (PET-OMat) chose its cut and starting positions, from which r²SCAN relaxed it. A reconstruction may have been missed, and no other thickness was tried.", "The values leave out spin–orbit coupling.", "The remaining notes are on the crystal's structure and ground state.", "A real form can lie above another if it is made at high pressure or temperature. DFT can also misrank two forms, as r²SCAN puts rutile above anatase, and hcp Co above bcc.", "A partly filled 5f shell has several states in r²SCAN, and a calculation can end in one that is up to 0.1 eV per atom above the lowest, with another gap and another ranking of the magnetic orders. In our tests, r²SCAN's volumes for metals with moments on uranium ran from 4% too small to 7% too large.", "DFT can miss strong correlation in the 5f bands of uranium, so the real states at the Fermi level may be quite different.", "r²SCAN can give a metal moments that are too large, or that the real one lacks, and can choose the wrong order."], "caution": "Some of these results are doubtful; see the notes after them.", "structure": {"origin_choice": 2, "cell": {"a": 3.805, "c": 8.289}, "sites": [["U", "2c", 0.25, 0.25, 0.2703], ["P", "2a", 0.75, 0.25, 0], ["S", "2c", 0.25, 0.25, 0.6301]], "relaxed_in": "r²SCAN", "starting_structure": "a measured one from the Crystallography Open Database", "slab": {"atoms": 12, "thickness_A": 16.6, "surface_cell": {"a": 3.81, "b": 3.81, "gamma": 90.0}}}, "values": {"surface_energy_J_per_m2": 0.45, "work_function_eV": 4.42, "tensile_surface_stress_averaged_over_directions_N_per_m": 2.3, "outer_atoms_move_out_from_slab_middle_A": {"S": 0.06}, "moment_within_spheres_of_topmost_atoms_μB": {"U": 2.26}, "their_moment_within_spheres_in_the_crystal_μB": {"U": 2.24}}, "ground_state": {"method": "r²SCAN", "program": "dft", "energy_above_hull_meV_per_atom": 21, "magnetic_order": "ferromagnetic", "kind_of_order_is_decided_in_this_method": false}, "notes_on_the_results": {"notes": ["Those differ slightly, which adds to the error of any difference between the runs, and can by itself fail a check.", "The remaining notes are on the crystal's structure and ground state.", "The crystal lies 21 meV per atom above another structure of this formula, one from our own calculations in space group I4mm.", "The ground state's moments on uranium are the spins alone, without the orbital moments that spin–orbit coupling brings. The real moments on uranium, and their order, may be quite different, and in many such metals they vanish.", "The magnetic order is undecided, since the lowest states are too close to rank with confidence.", "Spin–orbit coupling takes the ground state's density of states at the Fermi level from 0.46 to 0.60 per eV per atom."]}, "run_times": {"this_property": ["The learned potential PET-OMat, first guess at the structure, which DFT may not use (6 atoms): 6 s on 4 vCPUs (AMD EPYC).", "The learned potential PET-OMat, screening and relaxations of candidate slabs, 3 runs (at most 96 atoms): from 36 s (1 face) to 86 s (12 faces) on 16 vCPUs (AMD EPYC), summing to 2.7 min.", "r²SCAN relaxation in a fixed cell, 3 runs (spin-polarised, cell with vacuum): from 2.1 min (12 atoms, 100 k-points, 5 steps) to 10 min (18 atoms, 40 k-points, 7 steps) on 16 vCPUs, summing to 18 min.", "r²SCAN relaxation in a fixed cell (36 atoms, 30 k-points, spin-polarised, cell with vacuum, 8 steps): 2.3 h on 32 vCPUs (Intel Xeon).", "r²SCAN single point, 3 runs (spin-polarised, cell with vacuum): from 21 s (12 atoms, 225 k-points) to 5.0 min (18 atoms, 90 k-points) on 16 vCPUs, summing to 9.4 min.", "r²SCAN single point (36 atoms, 60 k-points, spin-polarised, cell with vacuum): 35 min on 32 vCPUs (Intel Xeon).", "r²SCAN single point, 4 runs (spin-polarised): from 9 s (6 atoms, 1,890 k-points) to 61 s (12 atoms, 1,080 k-points) on 16 vCPUs, summing to 2.1 min.", "r²SCAN relaxation in a fixed cell, with its SCF unconverged (36 atoms, 30 k-points, spin-polarised, cell with vacuum): 26 min on 16 vCPUs (Intel Xeon).", "Together these used 107 vCPU-hours.", "These runs were for 4 cuts of its faces together."]}}